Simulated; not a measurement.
{"formula": "Y4Ir2Au", "space_group": "R-3m", "property": "orbital make-up of the electronic states", "method": {"name": "r²SCAN, with Löwdin's projections of the states", "program": "our DFT code", "known_error": "In our tests on 61 crystals, our DFT code and VASP agreed within 0.05 eV on a centre and 1 point on a share nine times in ten, but another choice of orbitals often changes a share by 10 to 60% of itself, and typically moves a centre by 0.1 eV, or by 0.3 for an early metal's d and 0.7 for a metal's p."}, "notes": ["Our DFT code projects the states on free atoms' orbitals, made orthogonal by Löwdin's method, and our own script averages over energy, so counts and shares are approximate.", "A shell's centre is the mean energy of the middle 80% of its filled states, over all its element's atoms, and its marks are the means around their 10% and 90% points. Its count includes its share of the bonds, so a formally empty shell has one too.", "Energies are from the Fermi level, and states are counted down to −12 eV, or −17 for Y 4d. A shell may have gaps between its marks, so its centre is a mean and needn't be a level. Weight in a distant band can pull a mark far out, and the centre too.", "Densities of states are of both spins, and are converged to about 5%, except beside narrow peaks and in dips. Those at the Fermi level are averaged over about 0.1 eV, so beside a steep edge they take in its tail.", "The rest of the states lies in shells that aren't named, such as most elements' outer s, or in no orbital, as between the atoms. Most metals' empty p shells aren't projected on, so their neighbours' counts and shares take in part of that weight.", "The d shell of Y is wide enough to take in part of the neighbours' states, so its weight in the filled states and at the Fermi level can be too high.", "These states are calculated without spin–orbit coupling, which would split Au 5d and Ir 5d."], "structure": {"cell": {"a": 4.878, "c": 23.718}, "sites": [["Y", "6c", 0, 0, 0.1283], ["Y", "6c", 0, 0, 0.3787], ["Ir", "6c", 0, 0, 0.2499], ["Au", "3a", 0, 0, 0]], "relaxed_in": "r²SCAN", "starting_structure": "a calculated one from the Alexandria database"}, "values": {"filled_shells": {"Y 4d": {"electrons_per_atom": 2.1, "centre_eV": -2.42, "lower_mark_eV": -5.0, "upper_mark_eV": -0.4}, "Ir 5d": {"electrons_per_atom": 8.1, "centre_eV": -2.61, "lower_mark_eV": -3.2, "upper_mark_eV": -2.0}, "Au 5d": {"electrons_per_atom": 9.5, "centre_eV": -5.42, "lower_mark_eV": -5.7, "upper_mark_eV": -4.2}}, "states_at_the_fermi_level_per_eV_per_atom": 0.52, "mean_states_per_eV_per_atom_in_ranges_from_the_fermi_level": {"−1.5 to 0 eV": 0.43, "−0.3 to 0 eV": 0.51, "0 to 0.3 eV": 0.56, "0 to 1.5 eV": 0.74}, "shares_at_the_fermi_level_percent": {"Y 4d": 59, "Ir 5d": 10, "Au 5d": 2, "the rest": 29}, "states_at_the_fermi_level_per_eV_per_atom_of_its_element": {"Y 4d": 0.54, "Ir 5d": 0.18, "Au 5d": 0.087}}, "ground_state": {"method": "r²SCAN", "program": "our DFT code", "energy_above_hull_meV_per_atom": 34, "magnetic_order": "none"}, "notes_on_the_results": {"notes": ["Within 1.5 eV of the Fermi level the density of states, per eV and atom and averaged over about 0.1 eV, is highest (1.10) at the upper end of that range. Within 1.5 eV of the Fermi level it is lowest (0.30) at the lower end of that range."]}, "run_times": {"this_property": ["Our DFT code, r²SCAN single point with density of states (7 atoms, 9×9×9 k-mesh, 16×16×16 k-mesh for the density of states): 19 s on 16 vCPUs (AMD EPYC)."]}}